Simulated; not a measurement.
{"formula": "Mg2Rh4Zn3", "space_group": "C2/m", "property": "orbital make-up of the electronic states", "method": {"name": "r²SCAN, with Löwdin's projections of the states", "program": "our DFT code", "known_error": "In our tests on 61 crystals, our DFT code and VASP agreed within 0.05 eV on a centre and 1 point on a share nine times in ten, but another choice of orbitals often changes a share by 10 to 60% of itself, and typically moves a centre by 0.1 eV, or by 0.3 for an early metal's d and 0.7 for a metal's p."}, "notes": ["Our DFT code projects the states on free atoms' orbitals, made orthogonal by Löwdin's method, and our own script averages over energy, so counts and shares are approximate.", "A shell's centre is the mean energy of the middle 80% of its filled states, over all its element's atoms, and its marks are the means around their 10% and 90% points. Its count includes its share of the bonds, so a formally empty shell has one too.", "In our tests against measurement (in arXiv:1505.05245 and arXiv:2007.11150), r²SCAN put the d states of Zn and Cd 1.6 to 3.2 eV too high.", "Energies are from the Fermi level, and states are counted down to −12 eV, or −17 for Zn 3d. A shell may have gaps between its marks, so its centre is a mean and needn't be a level. Weight in a distant band can pull a mark far out, and the centre too.", "Densities of states are of both spins, and are converged to about 5%, except beside narrow peaks and in dips. Those at the Fermi level are averaged over about 0.1 eV, so beside a steep edge they take in its tail.", "The rest of the states lies in shells that aren't named, such as most elements' outer s, or in no orbital, as between the atoms. Most metals' empty p shells aren't projected on, so their neighbours' counts and shares take in part of that weight."], "structure": {"cell": {"a": 7.829, "b": 4.132, "c": 7.952, "beta": 98.35}, "sites": [["Mg", "4i", 0.313, 0, 0.7799], ["Rh", "4i", 0.0301, 0, 0.3442], ["Rh", "4i", 0.3472, 0, 0.1099], ["Zn", "2a", 0, 0, 0], ["Zn", "4i", 0.3498, 0, 0.4321]], "relaxed_in": "r²SCAN", "starting_structure": "a calculated one from the Alexandria database"}, "values": {"filled_shells": {"Rh 4d": {"electrons_per_atom": 8.8, "centre_eV": -2.06, "lower_mark_eV": -4.1, "upper_mark_eV": -0.6}, "Zn 3d": {"electrons_per_atom": 10.0, "centre_eV": -7.03, "lower_mark_eV": -7.6, "upper_mark_eV": -6.4}}, "states_at_the_fermi_level_per_eV_per_atom": 0.44, "mean_states_per_eV_per_atom_in_ranges_from_the_fermi_level": {"−1.5 to 0 eV": 1.11, "−0.3 to 0 eV": 0.53, "0 to 0.3 eV": 0.34, "0 to 1.5 eV": 0.34}, "shares_at_the_fermi_level_percent": {"Rh 4d": 72, "Zn 3d": 1, "the rest": 27}, "states_at_the_fermi_level_per_eV_per_atom_of_its_element": {"Rh 4d": 0.72, "Zn 3d": 0.012}}, "ground_state": {"method": "r²SCAN", "program": "our DFT code", "energy_above_hull_meV_per_atom": 67, "magnetic_order": "none"}, "notes_on_the_results": {"notes": ["Within 1.5 eV of the Fermi level the density of states, per eV and atom and averaged over about 0.1 eV, is highest (1.48) at −0.95 eV. Within 1.5 eV of the Fermi level it is lowest (0.28) at the upper end of that range."]}, "run_times": {"this_property": ["Our DFT code, r²SCAN single point with density of states (9 atoms, 500 k-points, 2,916-point k-mesh for the density of states): 30 s on 16 vCPUs (AMD EPYC)."]}}